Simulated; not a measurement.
{"formula": "RbNaHfF6", "space_group": "P-31c", "property": "Bader charges", "method": {"name": "r²SCAN, with Bader's analysis of the density", "program": "our DFT code", "known_error": "In our tests on over 100 crystals, our DFT code's and VASP's mean charges of an element differed by 0.01 e in the median, and by about 0.3 e at most, in perchlorates, where our DFT code's match a calculation with all the electrons."}, "notes": ["A Bader charge is not an oxidation state: in a salt it's usually smaller, and in an alloy it also counts how the atoms share the space.", "Our own script averages the atoms' charges, and gives any maximum of the density on a bond between two like atoms of a non-metal or metalloid to those atoms.", "The values leave out spin–orbit coupling.", "The remaining notes are on the crystal's structure and ground state.", "The gap of a halide in r²SCAN is typically 25 to 35% too narrow, by our tests."], "values": {"mean_charges_e": {"Rb": 0.94, "Na": 0.91, "Hf": 2.89, "F": -0.79}, "mean_basin_volumes_Å3": {"Rb": 27.8, "Na": 8.2, "Hf": 9.8, "F": 18.3}}, "structure": {"cell": {"a": 5.827, "c": 11.611}, "sites": [["Rb", "2b", 0, 0, 0], ["Na", "2c", "1/3", "2/3", 0.25], ["Hf", "2d", "2/3", "1/3", 0.25], ["F", "12i", 0.0366, 0.3964, 0.6528]], "relaxed_in": "r²SCAN", "starting_structure": "a calculated one from the Alexandria database"}, "ground_state": {"method": "r²SCAN", "program": "our DFT code", "energy_above_hull_meV_per_atom": 28, "magnetic_order": "none"}, "notes_on_the_results": {"notes": ["The basins leave out 9% of the cell, where the density is under 0.001 electrons per bohr³."]}, "run_times": {"this_property": ["Our DFT code, r²SCAN single point with Bader charges (18 atoms, 150 k-points): 50 s on 4 vCPUs (Intel Xeon)."]}}